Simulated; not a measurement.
{"subject": "Diffusion of one Ti adatom on Cu(100) under 3% of biaxial compression", "series": ["Adatoms on Cu(100) under 3% of biaxial compression, in which the adatom changes", "Ti adatoms on Cu(100), under strain, in which the biaxial strain changes"], "substrate": "The cell has Cu₈₀ and one adatom, in 9.77 × 9.77 Å at 90°, and is 22.6 Å high. It was cut from the fcc crystal (a = 3.561 Å in r²SCAN+rVV10), with close-packed rows along x, and its lowest 32 atoms are held. The clean slab was relaxed in each semilocal method, also from one random shake, which found nothing lower by over 0.02 eV. No other reconstruction was tried, whatever the real face does.", "method": {"r²SCAN+rVV10": "Plane-wave PAW in the DFT code, with a cutoff of 450 eV (the middle of a smooth one), 3 × 3 k-points centred on Γ, Gaussian smearing of 0.15 eV extrapolated to zero, and a dipole correction. Spin is collinear, with a free moment. Each site and saddle is converged to 0.03 eV/Å on DFT's own forces, and each saddle's DFT curvature along its path is negative or nearly zero, unless a doubt says otherwise. Forces had an SCF tolerance of 1e-6 eV an atom, which is looser than the default. Each energy had the default, and the program's search for lower electronic states.", "PBEsol": "Converged in the same way at its own lattice constant (+0.1%), with a cutoff of 420 eV. Its points began at r²SCAN+rVV10's, and it had no search of its own for other sites or paths.", "RPBE": "Converged in the same way at its own lattice constant (+3.2%), with a cutoff of 420 eV. Its points began at r²SCAN+rVV10's, and it had no search of its own for other sites or paths.", "search": "The learned potential PET-MAD-S v1.6.0, corrected to this case's 13 r²SCAN+rVV10 points, proposed the structures. From 3 unlike places it found 1 site and traced 1 path between sites, and 2 exchanges with one surface atom, of which DFT followed the lowest if it came within about 0.6 eV of the hops. Every energy here is DFT's, but which sites a saddle joins, and the stability of each point in other directions, rest on that corrected potential. An exchange that DFT didn't follow can still end far below the adatom's lowest site.", "left_out": "The energies have no zero-point or thermal part, and no spin–orbit coupling. The cell is neutral, and the surface has no defects but those named."}, "known_errors": ["No measurement on a strained, capped, alloyed or partly covered metal was compared. Against 87 measured barriers on flat faces, mostly of metals, r²SCAN+rVV10's median error is 26% (0.08 eV), more often too high than too low, which misses our mark of 20%. Between cases that share an adatom or a substrate and differ by over 0.1 eV, it has the right order in 169 of 186 pairs, with a mean error of 47% of the mean difference. The measurements have errors too, and those of different laboratories sometimes differ severalfold. On the 67 that all three have, the median errors are 25% in r²SCAN+rVV10, 26% in PBEsol and 19% in RPBE.", "Against 26 measured adsorption energies of metal atoms, nearly all on metals, r²SCAN+rVV10's median error is 26% (0.53 eV; always guessing the measured median gives 15%), and it binds too strongly in 21. That misses our mark of 10%.", "A harder search from other starts, begun on another potential, was made for 24 random cases of this sort. It changed none of 31 barriers by over 0.03 eV, and 2 more had a value in only one of the searches. Rearranged structures are only met by chance, and it met one over 0.1 eV below the usual search's lowest in 1 of those cases. In one its lowest site was 1.6 eV (20%) higher.", "In 15 random cases on flat metals, two more layers with a finer k-mesh and more vacuum changed barriers by a mean of 0.01 eV (2% of their mean size) and at most 0.03 eV, and adsorption energies by a mean of 0.04 eV (1% or less of their mean size) and at most 0.14 eV. In 1 case the larger cell gave no barrier. In one more the two cells' lowest sites were unlike structures, 2.8 eV apart.", "In 11 random cases on flat metals, a wider cell changed barriers by a mean of 0.01 eV (3% of their mean size) and at most 0.07 eV, and adsorption energies by a mean of 0.04 eV (1% of their mean size) and at most 0.11 eV. In one more the two cells' lowest sites were unlike structures, 1.1 eV apart."], "meanings": "An adsorption energy is from the clean slab and the free atom, and is negative where the atom binds. A barrier for hopping is the highest saddle on the lowest route that was found from the adatom's lowest site to a copy of it, less that site's energy. A structure counts as rearranged, and not as a site, if an atom of the slab has left its place, or if the adatom lies over 2 Å below where it would touch the slab from above (by covalent radii).", "energies_eV": {"barrier for hopping, in the easiest direction": {"r²SCAN+rVV10": 0.343, "PBEsol": 0.498, "RPBE": 0.405}, "adsorption energy": {"r²SCAN+rVV10": -3.458, "PBEsol": -4.117, "RPBE": -3.101}}, "agreement_between_methods": ["The barrier for hopping spans 0.155 eV among these 3 methods, or 37% of their mean size.", "The adsorption energy spans 1.016 eV among these 3 methods, or 29% of their mean size.", "They agree on the sign of each energy that more than one of them gives."], "rates_per_second": {"about": "At 25, 100, 250 and 400 °C, for crossing one copy of that saddle from the site that its barrier counts from, by transition-state theory with no tunnelling or recrossing. Every method takes r²SCAN+rVV10's prefactors, which treat the adatom alone, on a held slab, as a quantum harmonic oscillator. The prefactors haven't been checked against measurements, and an error of 0.1 eV in a barrier changes a rate 49-fold at 25 °C and 5.6-fold at 400 °C.", "hopping, in the easiest direction": {"prefactor": "3.3e12, 3.3e12, 3.3e12, 3.3e12 (from vibrations of 3.4, 3.5 and 5.7 THz at the site, and 3.3 and 6.2 THz across the saddle)", "r²SCAN+rVV10": "5.3e6, 7.7e7, 1.6e9, 9.0e9", "PBEsol": "1.3e4, 6.2e5, 5.3e7, 6.2e8", "RPBE": "4.8e5, 1.1e7, 4.2e8, 3.1e9", "fastest_over_slowest": "4.2e2, 1.2e2, 31, 14"}}, "routes_in_r²SCAN+rVV10": {"barrier for hopping, in the easiest direction": "Routes of this height span the whole plane. On the corrected potential one of them has 1 move, of 2.4 Å, and advances by (2.4, 0.0) Å."}, "sites_and_saddles_in_r²SCAN+rVV10": {"lowest site": {"place": "a fourfold hollow", "nearest_neighbours_A": "2 Cu at 2.52, 2 Cu at 2.54", "height_over_the_clean_slab's_outermost_atom_A": 1.84, "most_displaced_atom_of_the_slab": "Cu, by 0.05 Å", "adatom's_Bader_charge_e": 0.95, "adatom's_Hirshfeld_moment_muB": 1.86, "cell's_moment_muB": 2.23, "change_in_the_work_function_eV": -0.93, "atoms_around_the_adatom_A": "Ti 0.00 0.00 0.00; Cu -1.22 1.22 -1.83; Cu 1.22 -1.22 -1.83; Cu -1.26 -1.26 -1.82; Cu 1.26 1.26 -1.82; Cu 0.00 0.00 -3.67"}, "saddle of the hop": {"energy_over_the_lowest_site_eV": 0.343, "place": "a bridge", "nearest_neighbours_A": "2 Cu at 2.39", "height_over_the_clean_slab's_outermost_atom_A": 1.91, "most_displaced_atom_of_the_slab": "Cu, by 0.12 Å", "adatom's_Bader_charge_e": 0.93, "adatom's_Hirshfeld_moment_muB": 1.93, "cell's_moment_muB": 2.29, "change_in_the_work_function_eV": -0.94, "adatom's_rough_share_of_the_motion_along_the_path": 0.93, "atoms_around_the_adatom_A": "Ti 0.00 0.00 0.00; Cu -1.28 0.00 -2.01; Cu 1.28 0.00 -2.01; Cu -1.21 2.40 -1.83; Cu 1.21 -2.40 -1.83; Cu 1.21 2.40 -1.83; Cu -1.21 -2.41 -1.83; Cu 0.00 1.23 -3.75; Cu 0.00 -1.23 -3.75; Cu -3.67 0.00 -1.90; Cu 3.67 0.00 -1.90"}}, "clean_surface": {"work_function_eV": {"r²SCAN+rVV10": 4.7, "PBEsol": 4.73, "RPBE": 4.38}, "top_layer's_d_band_centre_from_the_Fermi_level_eV": {"r²SCAN+rVV10": {"Cu": -2.59}}}, "free_atom": {"moment_muB": {"r²SCAN+rVV10": 4.0, "PBEsol": 4.0, "RPBE": 3.7}, "note": "Each is that method's lowest state, while the real atom has 2 unpaired electrons (by ASE's table)."}, "run_times": ["r²SCAN+rVV10 relaxation of a bulk metal in the DFT code (1 atoms): 8 s on 8 vCPUs (AMD EPYC).", "r²SCAN+rVV10 relaxation of a clean slab (80 atoms): 342 s on 16 vCPUs (AMD EPYC).", "search for sites and paths on the learned potential PET-MAD-S v1.6.0 (81 atoms): 272 s on 8 vCPUs (AMD EPYC).", "r²SCAN+rVV10 single points that steer the search in the DFT code, 5 runs (81 atoms): 12 to 22 s each on one H100.", "search for sites and paths on the learned potential PET-MAD-S v1.6.0, corrected to the DFT points so far, 3 runs (81 atoms): 102 to 196 s each on 8 vCPUs (AMD EPYC, Intel Xeon).", "r²SCAN+rVV10 points that settle a minimum, and its search for lower states, in the DFT code (81 atoms): 63 s on one H100.", "r²SCAN+rVV10 points that settle a saddle, and its search for lower states, in the DFT code (81 atoms): 84 s on one H100.", "r²SCAN+rVV10 single point of a clean slab, with the search for lower states, in the DFT code (80 atoms): 438 s on 16 vCPUs (AMD EPYC).", "r²SCAN+rVV10 states of a free atom in the DFT code (1 atoms): 146 s on 8 vCPUs (AMD EPYC).", "r²SCAN+rVV10 single points for the adatom's vibrations in the DFT code, 2 runs (81 atoms): 44 to 48 s each on one H100.", "PBEsol relaxation of a bulk metal in the DFT code (1 atoms): 7 s on 8 vCPUs (AMD EPYC).", "PBEsol relaxation of a clean slab, 2 runs (80 atoms): 25 to 311 s each on 16 vCPUs (AMD EPYC).", "PBEsol single point of a clean slab, with the search for lower states, in the DFT code (80 atoms): 374 s on 16 vCPUs (AMD EPYC).", "PBEsol states of a free atom in the DFT code (1 atoms): 24 s on 8 vCPUs (AMD EPYC).", "PBEsol points that settle a minimum, and its search for lower states, in the DFT code (81 atoms): 31 s on one H100.", "PBEsol points that settle a saddle, and its search for lower states, in the DFT code (81 atoms): 51 s on one H100.", "RPBE relaxation of a bulk metal in the DFT code (1 atoms): 6 s on 8 vCPUs (AMD EPYC).", "RPBE relaxation of a clean slab, 2 runs (80 atoms): 24 to 335 s each on 16 vCPUs (AMD EPYC).", "RPBE single point of a clean slab, with the search for lower states, in the DFT code (80 atoms): 317 s on 16 vCPUs (AMD EPYC).", "RPBE states of a free atom in the DFT code (1 atoms): 65 s on 8 vCPUs (AMD EPYC).", "RPBE points that settle a minimum, and its search for lower states, in the DFT code (81 atoms): 42 s on one H100.", "RPBE points that settle a saddle, and its search for lower states, in the DFT code (81 atoms): 44 s on one H100."]}